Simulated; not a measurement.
{"series": "Al on the Ga site of amorphous InGaZnO₄ in a stack of amorphous Al₂O₃ on amorphous InGaZnO₄, by its depth at interface 1, amorphous InGaZnO₄ under amorphous Al₂O₃", "what_changes": "its depth, and with it the local bonds and strain, and the potential of any built-in field, which in a glass is an accident of this small cell", "about": "These values are gathered from the members' own records, and the series may have further members that aren't given here. A pair of members is compared in the methods that have both. The methods disagree on it if two put it in opposite orders, each by more than any stated margin, and it's otherwise too close to tell if one is within that margin. Signs are counted likewise. A percentage is null where the mean size is within the margin. Agreement between methods doesn't show that they're right.", "quantities": [{"quantity": "the formation energy of charge 0, in eV, with atoms exchanged with their elements", "methods_and_checks": ["Plane-wave PAW DFT, with waves that fade out about a cutoff of 510 eV and end at 561, the one k-point (¼, ¼, ¼) and 0.01 eV of Gaussian smearing. The meta-GGA r²SCAN and the screened hybrid HSE06 each relaxed all the atoms, at a fixed lattice. Each cell is a periodic stack of 200 to 350 atoms or so, and a charge's images are corrected for in a model of layered dielectrics. Each charge has the lowest form that a search found near that site with the charge kept at the defect. Where a level lies outside the stack's gap, one of its charges is only metastable, and may lie several eV over a form that gives its carrier to the bands. A layer's band edges are calculated apart, in the same functional on a k-mesh, and lined up by the potential at its inner atoms. They are the bulk material's, and lack a thin layer's confinement, though a monolayer's are those of the lone sheet. A crystal's have r²SCAN's shift from spin–orbit coupling, which nothing else has, and a glass's lie in the tails of its bands. Against 10 measured levels of dangling bonds at Si and SiC under SiO₂, HSE06 was 0.58 eV off on average (28% of the gap). That failed our check, as it did no better between like cases than predicting no change. On Si its +1/0 levels were on average 0.31 eV too low (28%), and its 0/−1 levels 0.13 eV too high (12%). On SiC those of a C adatom over a second-layer C, which may not be the measured centre, were 2.01 eV too high (62%). Against 46 measured levels of main-group defects in bulk crystals, placed in the middle of such stacks' channels, HSE06 gave a value for 43, and was 0.13 eV off on average (7% of the gap). That missed our marks, but beat predicting no change between like cases. Against 24 measured levels of transition metals placed likewise, HSE06 was 0.18 eV off on average (13% of the gap). That passed our check. Against 9 measured levels in insulators, which are less surely assigned, HSE06 gave a value for 7, and was 0.54 eV off on average (8% of the insulator's calculated gap), mostly too low. That missed our marks, but beat predicting no change between like cases. Against 36 measured valence offsets at insulators, HSE06 was 0.73 eV off on average (36% of their size), mostly too low. That missed our marks, but beat predicting no change between like cases. HSE06's isotropic hyperfine couplings were a median of 22% from 9 measured ones. That missed our marks, but beat predicting no change between like cases."], "members": [{"member": "6.3 Å into the amorphous InGaZnO₄ from interface 1, amorphous InGaZnO₄ under amorphous Al₂O₃ (at Ga1, which was bonded to four O)", "HSE06": -2.73, "HISS": -2.87, "r²SCAN": -2.79}, {"member": "4.0 Å into the amorphous InGaZnO₄ from interface 1, amorphous InGaZnO₄ under amorphous Al₂O₃ (at Ga2, which was bonded to four O)", "HSE06": -2.72, "HISS": -2.87, "r²SCAN": -2.83}, {"member": "2.2 Å into the amorphous InGaZnO₄ from interface 1, amorphous InGaZnO₄ under amorphous Al₂O₃ (at Ga3, which was bonded to five O)", "note": "In HSE06 these atoms have left their sites in the clean stack, by up to 1.8 Å: in charge +2, O138 and O266; in charge +1, O266. The energies and levels of such a charge include that rearrangement. In HSE06's charge +2 the stack's own anions have bonded to each other (O104–O138), which takes two holes. A level that makes such a bond may be the stack's own, and the search reaches it beside only some defects.", "HSE06": -2.88, "HISS": -3.06, "r²SCAN": -2.89}, {"member": "1.1 Å into the amorphous InGaZnO₄ from interface 1, amorphous InGaZnO₄ under amorphous Al₂O₃ (at Ga7, which was bonded to four O)", "HSE06": -2.8, "HISS": -2.85, "r²SCAN": -2.89}, {"member": "0.4 Å into the amorphous InGaZnO₄ from interface 1, amorphous InGaZnO₄ under amorphous Al₂O₃ (at Ga14, which was bonded to four O)", "HSE06": -2.61, "HISS": -2.77, "r²SCAN": -2.68}], "agreement": {"margin": 0.05, "all methods": {"on_each_member's_sign": {"agree": 5, "disagree": 0}, "on_each_pair's_order": {"agree": 6, "disagree": 0, "too_close_to_tell": 4}}, "HISS against HSE06": {"on_each_member's_sign": {"agree": 5, "disagree": 0}, "on_each_pair's_order": {"agree": 7, "disagree": 0, "too_close_to_tell": 3}, "mean_difference": -0.136, "mean_absolute_difference_as_percent_of_the_mean_size": 4.9, "mean_absolute_difference_in_changes_between_members_as_percent_of_their_mean_size": 45.2}, "r²SCAN against HSE06": {"on_each_member's_sign": {"agree": 5, "disagree": 0}, "on_each_pair's_order": {"agree": 8, "disagree": 0, "too_close_to_tell": 2}, "mean_difference": -0.068, "mean_absolute_difference_as_percent_of_the_mean_size": 2.5, "mean_absolute_difference_in_changes_between_members_as_percent_of_their_mean_size": 37.1}}}, {"quantity": "the level +1/0, in eV over the valence edge of amorphous InGaZnO₄", "methods_and_checks": ["Plane-wave PAW DFT, with waves that fade out about a cutoff of 510 eV and end at 561, the one k-point (¼, ¼, ¼) and 0.01 eV of Gaussian smearing. The meta-GGA r²SCAN and the screened hybrid HSE06 each relaxed all the atoms, at a fixed lattice. Each cell is a periodic stack of 200 to 350 atoms or so, and a charge's images are corrected for in a model of layered dielectrics. Each charge has the lowest form that a search found near that site with the charge kept at the defect. Where a level lies outside the stack's gap, one of its charges is only metastable, and may lie several eV over a form that gives its carrier to the bands. A layer's band edges are calculated apart, in the same functional on a k-mesh, and lined up by the potential at its inner atoms. They are the bulk material's, and lack a thin layer's confinement, though a monolayer's are those of the lone sheet. A crystal's have r²SCAN's shift from spin–orbit coupling, which nothing else has, and a glass's lie in the tails of its bands. Against 10 measured levels of dangling bonds at Si and SiC under SiO₂, HSE06 was 0.58 eV off on average (28% of the gap). That failed our check, as it did no better between like cases than predicting no change. On Si its +1/0 levels were on average 0.31 eV too low (28%), and its 0/−1 levels 0.13 eV too high (12%). On SiC those of a C adatom over a second-layer C, which may not be the measured centre, were 2.01 eV too high (62%). Against 46 measured levels of main-group defects in bulk crystals, placed in the middle of such stacks' channels, HSE06 gave a value for 43, and was 0.13 eV off on average (7% of the gap). That missed our marks, but beat predicting no change between like cases. Against 24 measured levels of transition metals placed likewise, HSE06 was 0.18 eV off on average (13% of the gap). That passed our check. Against 9 measured levels in insulators, which are less surely assigned, HSE06 gave a value for 7, and was 0.54 eV off on average (8% of the insulator's calculated gap), mostly too low. That missed our marks, but beat predicting no change between like cases. Against 36 measured valence offsets at insulators, HSE06 was 0.73 eV off on average (36% of their size), mostly too low. That missed our marks, but beat predicting no change between like cases. HSE06's isotropic hyperfine couplings were a median of 22% from 9 measured ones. That missed our marks, but beat predicting no change between like cases."], "members": [{"member": "2.2 Å into the amorphous InGaZnO₄ from interface 1, amorphous InGaZnO₄ under amorphous Al₂O₃ (at Ga3, which was bonded to five O)", "note": "In HSE06 these two charges are never the lowest together. In HSE06 these atoms have left their sites in the clean stack, by up to 1.8 Å: in charge +2, O138 and O266; in charge +1, O266. The energies and levels of such a charge include that rearrangement. In HSE06's charge +2 the stack's own anions have bonded to each other (O104–O138), which takes two holes. A level that makes such a bond may be the stack's own, and the search reaches it beside only some defects.", "HSE06": 0.89, "HISS": 1.39, "TASK": -0.32, "r²SCAN": 0.03}, {"member": "1.1 Å into the amorphous InGaZnO₄ from interface 1, amorphous InGaZnO₄ under amorphous Al₂O₃ (at Ga7, which was bonded to four O)", "HSE06": 0.97, "HISS": 1.55, "TASK": -0.1, "r²SCAN": 0.17}], "agreement": {"margin": 0.05, "HISS against HSE06": {"on_each_member's_sign": {"agree": 2, "disagree": 0}, "on_each_pair's_order": {"agree": 1, "disagree": 0}, "mean_difference": 0.54, "mean_absolute_difference_as_percent_of_the_mean_size": 58.1, "mean_absolute_difference_in_changes_between_members_as_percent_of_their_mean_size": 100.0}, "TASK against HSE06": {"on_each_member's_sign": {"agree": 0, "disagree": 2}, "on_each_pair's_order": {"agree": 1, "disagree": 0}, "mean_difference": -1.14, "mean_absolute_difference_as_percent_of_the_mean_size": 122.6, "mean_absolute_difference_in_changes_between_members_as_percent_of_their_mean_size": 175.0}, "r²SCAN against HSE06": {"on_each_member's_sign": {"agree": 1, "disagree": 0, "too_close_to_tell": 1}, "on_each_pair's_order": {"agree": 1, "disagree": 0}, "mean_difference": -0.83, "mean_absolute_difference_as_percent_of_the_mean_size": 89.2, "mean_absolute_difference_in_changes_between_members_as_percent_of_their_mean_size": 75.0}}}, {"quantity": "the formation energy of charge +1, in eV, with atoms exchanged with their elements and the Fermi level at the valence edge of amorphous InGaZnO₄", "methods_and_checks": ["Plane-wave PAW DFT, with waves that fade out about a cutoff of 510 eV and end at 561, the one k-point (¼, ¼, ¼) and 0.01 eV of Gaussian smearing. The meta-GGA r²SCAN and the screened hybrid HSE06 each relaxed all the atoms, at a fixed lattice. Each cell is a periodic stack of 200 to 350 atoms or so, and a charge's images are corrected for in a model of layered dielectrics. Each charge has the lowest form that a search found near that site with the charge kept at the defect. Where a level lies outside the stack's gap, one of its charges is only metastable, and may lie several eV over a form that gives its carrier to the bands. A layer's band edges are calculated apart, in the same functional on a k-mesh, and lined up by the potential at its inner atoms. They are the bulk material's, and lack a thin layer's confinement, though a monolayer's are those of the lone sheet. A crystal's have r²SCAN's shift from spin–orbit coupling, which nothing else has, and a glass's lie in the tails of its bands. Against 10 measured levels of dangling bonds at Si and SiC under SiO₂, HSE06 was 0.58 eV off on average (28% of the gap). That failed our check, as it did no better between like cases than predicting no change. On Si its +1/0 levels were on average 0.31 eV too low (28%), and its 0/−1 levels 0.13 eV too high (12%). On SiC those of a C adatom over a second-layer C, which may not be the measured centre, were 2.01 eV too high (62%). Against 46 measured levels of main-group defects in bulk crystals, placed in the middle of such stacks' channels, HSE06 gave a value for 43, and was 0.13 eV off on average (7% of the gap). That missed our marks, but beat predicting no change between like cases. Against 24 measured levels of transition metals placed likewise, HSE06 was 0.18 eV off on average (13% of the gap). That passed our check. Against 9 measured levels in insulators, which are less surely assigned, HSE06 gave a value for 7, and was 0.54 eV off on average (8% of the insulator's calculated gap), mostly too low. That missed our marks, but beat predicting no change between like cases. Against 36 measured valence offsets at insulators, HSE06 was 0.73 eV off on average (36% of their size), mostly too low. That missed our marks, but beat predicting no change between like cases. HSE06's isotropic hyperfine couplings were a median of 22% from 9 measured ones. That missed our marks, but beat predicting no change between like cases."], "members": [{"member": "2.2 Å into the amorphous InGaZnO₄ from interface 1, amorphous InGaZnO₄ under amorphous Al₂O₃ (at Ga3, which was bonded to five O)", "note": "In HSE06 these atoms have left their sites in the clean stack, by up to 1.8 Å: in charge +2, O138 and O266; in charge +1, O266. The energies and levels of such a charge include that rearrangement. In HSE06's charge +2 the stack's own anions have bonded to each other (O104–O138), which takes two holes. A level that makes such a bond may be the stack's own, and the search reaches it beside only some defects.", "HSE06": -3.77, "HISS": -4.45, "r²SCAN": -2.91}, {"member": "1.1 Å into the amorphous InGaZnO₄ from interface 1, amorphous InGaZnO₄ under amorphous Al₂O₃ (at Ga7, which was bonded to four O)", "HSE06": -3.77, "HISS": -4.4, "r²SCAN": -3.06}], "agreement": {"margin": 0.05, "all methods": {"on_each_member's_sign": {"agree": 2, "disagree": 0}, "on_each_pair's_order": {"agree": 0, "disagree": 0, "too_close_to_tell": 1}}, "HISS against HSE06": {"on_each_member's_sign": {"agree": 2, "disagree": 0}, "on_each_pair's_order": {"agree": 0, "disagree": 0, "too_close_to_tell": 1}, "mean_difference": -0.655, "mean_absolute_difference_as_percent_of_the_mean_size": 17.4, "mean_absolute_difference_in_changes_between_members_as_percent_of_their_mean_size": null}, "r²SCAN against HSE06": {"on_each_member's_sign": {"agree": 2, "disagree": 0}, "on_each_pair's_order": {"agree": 0, "disagree": 0, "too_close_to_tell": 1}, "mean_difference": 0.785, "mean_absolute_difference_as_percent_of_the_mean_size": 20.8, "mean_absolute_difference_in_changes_between_members_as_percent_of_their_mean_size": null}}}]}